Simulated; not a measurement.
{"formula": "LaCO", "space_group": "C2/m", "property": "Seebeck coefficient against doping and temperature", "of": {"carriers": "electrons"}, "method": {"name": "Boltzmann equation at a constant relaxation time, on r²SCAN's bands with spin–orbit coupling", "program": "The DFT code and BoltzTraP2 26.3.1"}, "notes": ["BoltzTraP2 interpolated the bands from 317 k-points that symmetry leaves distinct, and misses further points near the edges by about 1 meV.", "Each mass is that of one parabolic band with as many electrons and the same conductivity or Seebeck coefficient.", "While one sign of carrier conducts, the coefficient depends on how the relaxation time changes with energy, and not on its length. The second set of values has scattering in proportion to the density of states, which in doped crystals missed measurements by more, nearly always falling short, and sometimes had the wrong sign.", "Doping only moves the Fermi level in the static crystal's bands, which is crude at 10²¹ per cm³. Phonon drag and polarons are left out, and whether the crystal can be so doped or so heated isn't calculated.", "The remaining notes are on the crystal's structure and ground state.", "The gap in r²SCAN is typically 20 to 30% too narrow, by our tests."], "caution": "Some of these results are doubtful; see the notes after them.", "structure": {"cell": {"a": 7.087, "b": 4.003, "c": 7.351, "beta": 95.47}, "sites": [["La", "4i", 0.184, 0, 0.2077], ["C", "4i", 0.4594, 0, 0.5718], ["O", "4i", 0.1524, 0, 0.8794]], "relaxed_in": "r²SCAN", "starting_structure": "a calculated one from the Materials Project"}, "values": {"net_doping_per_cm3": [1e+18, 1e+19, 1e+20, 1e+21], "seebeck_coefficient_microvolt_per_K": {"300 K": [-658, -459, -263, -80], "600 K": [-727, -529, -331, -142], "900 K": [-769, -570, -372, -179]}, "seebeck_coefficient_with_scattering_by_density_of_states_microvolt_per_K": {"300 K": [-627, -430, -240, -66], "600 K": [-700, -502, -304, -111], "900 K": [-739, -541, -343, -149]}, "seebeck_coefficient_by_axis_microvolt_per_K": {"best conducting": {"300 K": [-656, -458, -261, -76], "600 K": [-719, -520, -322, -130], "900 K": [-756, -557, -359, -164]}, "second": {"300 K": [-675, -477, -281, -98], "600 K": [-757, -558, -361, -172], "900 K": [-803, -605, -407, -213]}, "third": {"300 K": [-635, -438, -248, -162], "600 K": [-831, -633, -440, -263], "900 K": [-872, -674, -476, -270]}}, "conductivity_over_relaxation_time_1e18_per_ohm_m_s": {"300 K": [0.016, 0.16, 1.6, 15], "600 K": [0.015, 0.15, 1.5, 14], "900 K": [0.013, 0.13, 1.3, 13]}, "conductivity_over_relaxation_time_by_axis_1e18_per_ohm_m_s": {"best conducting": {"300 K": [0.042, 0.42, 4.1, 37], "600 K": [0.037, 0.37, 3.7, 33], "900 K": [0.033, 0.33, 3.2, 30]}, "second": {"300 K": [0.0047, 0.047, 0.48, 5.3], "600 K": [0.0052, 0.053, 0.53, 5.6], "900 K": [0.0056, 0.056, 0.57, 5.9]}, "third": {"300 K": [0.0011, 0.011, 0.1, 0.92], "600 K": [0.0014, 0.014, 0.14, 1.9], "900 K": [0.0022, 0.022, 0.22, 2.7]}}, "fermi_level_above_the_conduction_band_bottom_eV": {"300 K": [-0.14, -0.08, -0.01, 0.09], "600 K": [-0.32, -0.2, -0.08, 0.08], "900 K": [-0.53, -0.35, -0.17, 0.04]}, "conductivity_mass_in_electron_masses": {"300 K": [1.8, 1.8, 1.8, 1.9], "600 K": [1.9, 1.9, 1.9, 2.1], "900 K": [2.1, 2.1, 2.1, 2.2]}, "seebeck_mass_in_electron_masses": {"300 K": [3.6, 3.6, 3.5, 2.8], "600 K": [3.1, 3.1, 3.0, 2.8], "900 K": [2.8, 2.8, 2.8, 2.7]}, "highest_power_factor_over_relaxation_time_1e10_W_per_m_K2_s": {"300 K": 14, "600 K": 28, "900 K": 41}, "doping_at_that_power_factor_per_cm3": {"300 K": 3e+20, "600 K": 8e+20, "900 K": 1e+21}, "seebeck_coefficient_at_that_power_factor_microvolt_per_K": {"300 K": -167, "600 K": -162, "900 K": -179}, "gap_of_these_bands_eV": 3.4}, "ground_state": {"method": "r²SCAN", "program": "dft", "energy_above_hull_meV_per_atom": 34, "magnetic_order": "none"}, "notes_on_the_results": {"notes": ["The bands have a gap of 3.40 eV, against a gap of 3.39 eV without spin–orbit coupling. r²SCAN puts empty f bands too low and filled ones too high, so these results would be unreliable if the narrow f bands of La lay near a band edge, which this calculation doesn't tell.", "Within 0.3 eV of their bottom, the conduction bands have minima at the zone-boundary point k = (0, 0, 0.5) (one valley) and at the zone-boundary point k = (0.5, 0.5, 0) (2 valleys, 0.18 eV higher). Here k is in the reciprocal axes of the conventional cell. Valleys with a barrier of under 15 meV between them count as one.", "The values without an axis are for grains of all orientations side by side. In so low a symmetry the axes are the conductivity's principal ones, which are found anew at each doping and temperature. It can conduct under 5% as well along the third as it does at best, so the coefficient there is of little use.", "The highest power factor is sought among the dopings of 10¹⁷ to 10²¹ per cm³ that give the coefficient the carriers' own sign, and leave the Fermi level within 0.5 eV of the gap. At 900 K it is still rising at one of those limits."], "on_the_method": {"known_error": "In our only tests with gaps over 1 eV in r²SCAN, on three oxides and TiCoSb, whose gaps reach 2.2 eV, it fell short of all 14 measured coefficients, typically by a third."}}, "run_times": {"this_property": ["r²SCAN+SOC single point with band energies, 2 runs (6 atoms, 96 k-points): 11 s (bands at 238 k-points) and 12 s (bands at 115 k-points) on 16 vCPUs (AMD EPYC).", "BoltzTraP2, band interpolation and Boltzmann transport (6 atoms, 7 bands, 317 irreducible k-points): 6 s on 4 vCPUs (Intel Xeon).", "BoltzTraP2, band interpolation and search for valleys (6 atoms, 7 bands, 317 irreducible k-points): 2 s on 4 vCPUs (AMD EPYC).", "Together these used 6.7 vCPU-minutes."]}}